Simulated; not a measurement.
{"series": "AlN with 8 Ca on cation sites and 8 X on cation sites, in a cell of 48 formula units, stress-free", "what_changes": "the element X", "about": "These values are gathered from the members' own records, and the series may have further members that aren't given here. A pair of members is compared in the methods that have both. The methods disagree on it if two put it in opposite orders, each by more than any stated margin, and it's otherwise too close to tell if one is within that margin. Signs are counted likewise. A percentage is null where the mean size is within the margin. Agreement between methods doesn't show that they're right.", "quantities": [{"quantity": "the rock salt phase's energy over the wurtzite phase's, in meV per formula unit", "methods_and_checks": ["DFT, from structures that the learned potential PET-MAD proposed. Each semilocal functional has its own relaxations, and any other method is a single point on those of r²SCAN+rVV10. Rock salt's cations are always quasi-random. The nearest checks against measurements follow, for r²SCAN+rVV10. The dopant's share past which rock salt is lower than wurtzite, against where it first appears in films: 33% off on 4 values (mark 25%). This missed our marks. It's 49% against 35 to 40% in AlScN, 37% against 58% in ZnMgO, and 19% against 30% in AlCrN."], "members": [{"member": "Ti", "r²SCAN+rVV10": 239.5, "r²SCAN": 284.4, "PBEsol": 155.0, "LDA": 130.9, "HSE06": 258.6}, {"member": "Zr", "r²SCAN+rVV10": 224.1, "r²SCAN": 261.7, "PBEsol": 148.3, "LDA": 130.1, "HSE06": 234.1}, {"member": "Hf", "r²SCAN+rVV10": 216.4, "r²SCAN": 257.1, "PBEsol": 141.3, "LDA": 123.8, "HSE06": 227.6}, {"member": "Si", "r²SCAN+rVV10": 416.8, "r²SCAN": 446.7, "PBEsol": 328.7, "LDA": 319.2, "HSE06": 418.7}, {"member": "Ge", "r²SCAN+rVV10": 427.6, "r²SCAN": 467.3, "PBEsol": 332.4, "LDA": 319.7, "HSE06": 444.3}, {"member": "Sn", "r²SCAN+rVV10": 330.3, "r²SCAN": 372.3, "PBEsol": 256.7, "LDA": 243.5, "HSE06": 354.5}], "agreement": {"margin": 2.0, "all methods": {"on_each_member's_sign": {"agree": 6, "disagree": 0}, "on_each_pair's_order": {"agree": 13, "disagree": 0, "too_close_to_tell": 2}}, "r²SCAN against r²SCAN+rVV10": {"on_each_member's_sign": {"agree": 6, "disagree": 0}, "on_each_pair's_order": {"agree": 15, "disagree": 0}, "mean_difference": 39.1, "mean_absolute_difference_as_percent_of_the_mean_size": 12.7, "mean_absolute_difference_in_changes_between_members_as_percent_of_their_mean_size": 5.2}, "PBEsol against r²SCAN+rVV10": {"on_each_member's_sign": {"agree": 6, "disagree": 0}, "on_each_pair's_order": {"agree": 15, "disagree": 0}, "mean_difference": -82.1, "mean_absolute_difference_as_percent_of_the_mean_size": 26.5, "mean_absolute_difference_in_changes_between_members_as_percent_of_their_mean_size": 9.0}, "LDA against r²SCAN+rVV10": {"on_each_member's_sign": {"agree": 6, "disagree": 0}, "on_each_pair's_order": {"agree": 13, "disagree": 0, "too_close_to_tell": 2}, "mean_difference": -97.9, "mean_absolute_difference_as_percent_of_the_mean_size": 31.7, "mean_absolute_difference_in_changes_between_members_as_percent_of_their_mean_size": 9.2}, "HSE06 against r²SCAN+rVV10": {"on_each_member's_sign": {"agree": 6, "disagree": 0}, "on_each_pair's_order": {"agree": 15, "disagree": 0}, "mean_difference": 13.8, "mean_absolute_difference_as_percent_of_the_mean_size": 4.5, "mean_absolute_difference_in_changes_between_members_as_percent_of_their_mean_size": 8.4}}}, {"quantity": "the wurtzite phase's gap, in eV", "methods_and_checks": ["DFT, from structures that the learned potential PET-MAD proposed. Each semilocal functional has its own relaxations, and any other method is a single point on those of r²SCAN+rVV10. The gap counts a defect's level. The nearest checks against measurements follow. The HSE06 gap, against AlScN, AlBN, AlYN and ZnMgO films: 12% off on 13 values (mark 10%); the changes are 39% off; 7 of 8 go the right way. This missed our marks."], "members": [{"member": "Ti", "r²SCAN+rVV10": 1.61, "r²SCAN": 1.62, "PBEsol": 1.36, "LDA": 1.34, "HSE06": 2.48}, {"member": "Zr", "r²SCAN+rVV10": 1.91, "r²SCAN": 1.93, "PBEsol": 1.58, "LDA": 1.53, "HSE06": 2.67}, {"member": "Hf", "r²SCAN+rVV10": 2.15, "r²SCAN": 2.18, "PBEsol": 1.79, "LDA": 1.74, "HSE06": 2.94}, {"member": "Si", "r²SCAN+rVV10": 2.92, "r²SCAN": 2.92, "PBEsol": 2.36, "LDA": 2.57, "HSE06": 3.68}, {"member": "Ge", "r²SCAN+rVV10": 2.1, "r²SCAN": 2.08, "PBEsol": 1.63, "LDA": 1.8, "HSE06": 2.93}, {"member": "Sn", "r²SCAN+rVV10": 1.39, "r²SCAN": 1.39, "PBEsol": 0.98, "LDA": 1.12, "HSE06": 2.17}], "agreement": {"margin": 0.03, "all methods": {"on_each_member's_sign": {"agree": 6, "disagree": 0}, "on_each_pair's_order": {"agree": 14, "disagree": 1}}, "r²SCAN against r²SCAN+rVV10": {"on_each_member's_sign": {"agree": 6, "disagree": 0}, "on_each_pair's_order": {"agree": 15, "disagree": 0}, "mean_difference": 0.00667, "mean_absolute_difference_as_percent_of_the_mean_size": 0.7, "mean_absolute_difference_in_changes_between_members_as_percent_of_their_mean_size": 3.4}, "PBEsol against r²SCAN+rVV10": {"on_each_member's_sign": {"agree": 6, "disagree": 0}, "on_each_pair's_order": {"agree": 15, "disagree": 0}, "mean_difference": -0.397, "mean_absolute_difference_as_percent_of_the_mean_size": 19.7, "mean_absolute_difference_in_changes_between_members_as_percent_of_their_mean_size": 21.4}, "LDA against r²SCAN+rVV10": {"on_each_member's_sign": {"agree": 6, "disagree": 0}, "on_each_pair's_order": {"agree": 14, "disagree": 1}, "mean_difference": -0.33, "mean_absolute_difference_as_percent_of_the_mean_size": 16.4, "mean_absolute_difference_in_changes_between_members_as_percent_of_their_mean_size": 11.4}, "HSE06 against r²SCAN+rVV10": {"on_each_member's_sign": {"agree": 6, "disagree": 0}, "on_each_pair's_order": {"agree": 14, "disagree": 0, "too_close_to_tell": 1}, "mean_difference": 0.798, "mean_absolute_difference_as_percent_of_the_mean_size": 39.7, "mean_absolute_difference_in_changes_between_members_as_percent_of_their_mean_size": 8.1}}}, {"quantity": "the barrier to uniform reversal by the layered hexagonal structure, in meV per formula unit", "methods_and_checks": ["DFT, from structures that the learned potential PET-MAD proposed. Each semilocal functional has its own relaxations, and any other method is a single point on those of r²SCAN+rVV10. A barrier is its top over the starting state, so it leaves out the larger climb from any lower structure on the way. Barriers have no measured values. The nearest checks against measurements follow, for r²SCAN+rVV10. The steepest slope of a uniform reversal's energy against its polarisation, in stress-free cells, against alloy films' coercive fields: 4.0 times as large on 9 values (mark 50%). This missed our marks. In clamped AlScN it's 6 times. Films switch by nuclei and moving walls. That slope's relative changes, against those of coercive fields: the changes are 39% off; 12 of 14 go the right way. This met our marks."], "members": [{"member": "Ti", "r²SCAN+rVV10": 169.9, "r²SCAN": 181.4, "PBEsol": 129.9, "LDA": 120.6, "HSE06": 174.6}, {"member": "Zr", "r²SCAN+rVV10": 165.2, "r²SCAN": 175.7, "PBEsol": 124.5, "LDA": 118.3, "HSE06": 163.6}, {"member": "Hf", "r²SCAN+rVV10": 161.3, "r²SCAN": 172.2, "PBEsol": 123.0, "LDA": 116.7, "HSE06": 161.2}, {"member": "Si", "r²SCAN+rVV10": 319.7, "r²SCAN": 330.4, "PBEsol": 264.6, "LDA": 260.4, "HSE06": 318.8}, {"member": "Ge", "r²SCAN+rVV10": 299.3, "r²SCAN": 310.6, "PBEsol": 250.4, "LDA": 247.3, "HSE06": 302.7}, {"member": "Sn", "r²SCAN+rVV10": 248.9, "r²SCAN": 259.8, "PBEsol": 210.8, "LDA": 207.6, "HSE06": 253.6}], "agreement": {"margin": 2.0, "all methods": {"on_each_member's_sign": {"agree": 6, "disagree": 0}, "on_each_pair's_order": {"agree": 14, "disagree": 0, "too_close_to_tell": 1}}, "r²SCAN against r²SCAN+rVV10": {"on_each_member's_sign": {"agree": 6, "disagree": 0}, "on_each_pair's_order": {"agree": 15, "disagree": 0}, "mean_difference": 11.0, "mean_absolute_difference_as_percent_of_the_mean_size": 4.8, "mean_absolute_difference_in_changes_between_members_as_percent_of_their_mean_size": 0.5}, "PBEsol against r²SCAN+rVV10": {"on_each_member's_sign": {"agree": 6, "disagree": 0}, "on_each_pair's_order": {"agree": 14, "disagree": 0, "too_close_to_tell": 1}, "mean_difference": -43.5, "mean_absolute_difference_as_percent_of_the_mean_size": 19.1, "mean_absolute_difference_in_changes_between_members_as_percent_of_their_mean_size": 9.2}, "LDA against r²SCAN+rVV10": {"on_each_member's_sign": {"agree": 6, "disagree": 0}, "on_each_pair's_order": {"agree": 14, "disagree": 0, "too_close_to_tell": 1}, "mean_difference": -48.9, "mean_absolute_difference_as_percent_of_the_mean_size": 21.5, "mean_absolute_difference_in_changes_between_members_as_percent_of_their_mean_size": 9.0}, "HSE06 against r²SCAN+rVV10": {"on_each_member's_sign": {"agree": 6, "disagree": 0}, "on_each_pair's_order": {"agree": 15, "disagree": 0}, "mean_difference": 1.7, "mean_absolute_difference_as_percent_of_the_mean_size": 1.1, "mean_absolute_difference_in_changes_between_members_as_percent_of_their_mean_size": 4.1}}}, {"quantity": "the barrier on the lowest free path found, in meV per formula unit", "methods_and_checks": ["DFT, from structures that the learned potential PET-MAD proposed. Each semilocal functional has its own relaxations, and any other method is a single point on those of r²SCAN+rVV10. A barrier is its top over the starting state, so it leaves out the larger climb from any lower structure on the way. On a free path the rows of atoms needn't reverse in step, so its barrier depends on the cell's size. The main method is r²SCAN+rVV10. The other methods have only the saddle that is highest in the main one. Barriers have no measured values. The nearest checks against measurements follow, for r²SCAN+rVV10. The steepest slope of a uniform reversal's energy against its polarisation, in stress-free cells, against alloy films' coercive fields: 4.0 times as large on 9 values (mark 50%). This missed our marks. In clamped AlScN it's 6 times. Films switch by nuclei and moving walls. That slope's relative changes, against those of coercive fields: the changes are 39% off; 12 of 14 go the right way. This met our marks."], "members": [{"member": "Ti", "r²SCAN+rVV10": 61.0, "r²SCAN": 59.9, "PBEsol": 56.1, "LDA": 57.6, "HSE06": 59.2}, {"member": "Zr", "r²SCAN+rVV10": 32.7, "r²SCAN": 27.7, "PBEsol": 34.3, "LDA": 38.1, "HSE06": 25.3}, {"member": "Hf", "r²SCAN+rVV10": 39.5, "r²SCAN": 36.7, "PBEsol": 39.0, "LDA": 41.3, "HSE06": 34.6}, {"member": "Si", "r²SCAN+rVV10": 65.2, "r²SCAN": 62.7, "PBEsol": 63.6, "LDA": 65.8, "HSE06": 63.3}, {"member": "Ge", "r²SCAN+rVV10": 59.9, "r²SCAN": 57.3, "PBEsol": 58.4, "LDA": 60.8, "HSE06": 57.9}, {"member": "Sn", "r²SCAN+rVV10": 62.6, "r²SCAN": 61.1, "PBEsol": 59.0, "LDA": 60.8, "HSE06": 59.8}], "agreement": {"margin": 2.0, "all methods": {"on_each_member's_sign": {"agree": 6, "disagree": 0}, "on_each_pair's_order": {"agree": 11, "disagree": 1, "too_close_to_tell": 3}}, "r²SCAN against r²SCAN+rVV10": {"on_each_member's_sign": {"agree": 6, "disagree": 0}, "on_each_pair's_order": {"agree": 12, "disagree": 0, "too_close_to_tell": 3}, "mean_difference": -2.58, "mean_absolute_difference_as_percent_of_the_mean_size": 4.8, "mean_absolute_difference_in_changes_between_members_as_percent_of_their_mean_size": 10.1}, "PBEsol against r²SCAN+rVV10": {"on_each_member's_sign": {"agree": 6, "disagree": 0}, "on_each_pair's_order": {"agree": 12, "disagree": 0, "too_close_to_tell": 3}, "mean_difference": -1.75, "mean_absolute_difference_as_percent_of_the_mean_size": 4.3, "mean_absolute_difference_in_changes_between_members_as_percent_of_their_mean_size": 18.0}, "LDA against r²SCAN+rVV10": {"on_each_member's_sign": {"agree": 6, "disagree": 0}, "on_each_pair's_order": {"agree": 12, "disagree": 0, "too_close_to_tell": 3}, "mean_difference": 0.583, "mean_absolute_difference_as_percent_of_the_mean_size": 4.3, "mean_absolute_difference_in_changes_between_members_as_percent_of_their_mean_size": 23.7}, "HSE06 against r²SCAN+rVV10": {"on_each_member's_sign": {"agree": 6, "disagree": 0}, "on_each_pair's_order": {"agree": 12, "disagree": 0, "too_close_to_tell": 3}, "mean_difference": -3.47, "mean_absolute_difference_as_percent_of_the_mean_size": 6.5, "mean_absolute_difference_in_changes_between_members_as_percent_of_their_mean_size": 16.2}}}, {"quantity": "the polarisation that reverses by the layered hexagonal structure, in μC/cm²", "methods_and_checks": ["DFT, from structures that the learned potential PET-MAD proposed. Each semilocal functional has its own relaxations, and any other method is a single point on those of r²SCAN+rVV10. The nearest checks against measurements follow, for r²SCAN+rVV10. The polarisation, against the remanent one of AlScN, AlBN, AlYN, AlGdN, GaScN and ZnMgO films: 7% off on 15 values (mark 10%); the changes are 37% off; 6 of 6 go the right way. This met our marks."], "members": [{"member": "Ti", "r²SCAN+rVV10": 118.9, "r²SCAN": 118.9, "PBEsol": 117.7, "LDA": 119.0}, {"member": "Zr", "r²SCAN+rVV10": 111.0, "r²SCAN": 111.2, "PBEsol": 109.7, "LDA": 110.6}, {"member": "Hf", "r²SCAN+rVV10": 112.2, "r²SCAN": 112.3, "PBEsol": 111.1, "LDA": 112.1}, {"member": "Si", "r²SCAN+rVV10": 127.6, "r²SCAN": 127.2, "PBEsol": 126.7, "LDA": 128.8}, {"member": "Ge", "r²SCAN+rVV10": 126.0, "r²SCAN": 125.6, "PBEsol": 125.2, "LDA": 127.2}, {"member": "Sn", "r²SCAN+rVV10": 120.1, "r²SCAN": 119.8, "PBEsol": 119.5, "LDA": 121.4}], "agreement": {"margin": 0.3, "all methods": {"on_each_member's_sign": {"agree": 6, "disagree": 0}, "on_each_pair's_order": {"agree": 15, "disagree": 0}}, "r²SCAN against r²SCAN+rVV10": {"on_each_member's_sign": {"agree": 6, "disagree": 0}, "on_each_pair's_order": {"agree": 15, "disagree": 0}, "mean_difference": -0.133, "mean_absolute_difference_as_percent_of_the_mean_size": 0.2, "mean_absolute_difference_in_changes_between_members_as_percent_of_their_mean_size": 3.8}, "PBEsol against r²SCAN+rVV10": {"on_each_member's_sign": {"agree": 6, "disagree": 0}, "on_each_pair's_order": {"agree": 15, "disagree": 0}, "mean_difference": -0.983, "mean_absolute_difference_as_percent_of_the_mean_size": 0.8, "mean_absolute_difference_in_changes_between_members_as_percent_of_their_mean_size": 3.9}, "LDA against r²SCAN+rVV10": {"on_each_member's_sign": {"agree": 6, "disagree": 0}, "on_each_pair's_order": {"agree": 15, "disagree": 0}, "mean_difference": 0.55, "mean_absolute_difference_as_percent_of_the_mean_size": 0.6, "mean_absolute_difference_in_changes_between_members_as_percent_of_their_mean_size": 10.7}}}]}